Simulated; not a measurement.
{"formula": "Sr3Pd7Al2", "space_group": "R-3m", "property": "optical response and colour of a metal", "method": {"name": "r²SCAN", "program": "dft", "known_error": "In our tests on 21 metals, its reflectance near 633 nm missed the measured one by 4 percentage points in the median, but by 19 to 28 in copper, TiN and AuAl₂, and in an earlier test by 38 in VN."}, "notes": ["The spectrum is that of independent particles, without local fields or spin–orbit coupling. The free electrons' damping isn't calculated, but taken as 0.1 eV. The transitions between bands are smeared by 0.1 eV, and their lifetimes, which would smooth peaks and dips, are left out.", "A reflectance is a flat surface's at normal incidence, and the colour is that of its mirror reflection in daylight. They and ε are means over polarisations. The film is free-standing and has that mean ε, and the sunlight is AM1.5G. The sphere is far smaller than the wavelength, and a value for a range is a mean over photon energy.", "The lowest plasmon is taken as the first energy at which ε₁ rises through zero with an ε₂ under 2, or under 5 if that zero is sharp. The strongest peak of energy loss can lie far higher."], "values": {"unscreened_plasma_energy_of_free_electrons_eV": 3.53, "least_unscreened_plasma_energy_over_polarisations_eV": 2.95, "polarisation_of_plasmon_and_onset": "along c", "lowest_plasmon_eV": 7.69, "interband_onset_eV": null, "reflectance_percent": {"450 nm": 50, "550 nm": 56, "633 nm": 60, "650 nm": 59}, "permittivity_at_633_nm": {"ε1": -5.4, "ε2": 17}, "interband_ε2": {"0.5 eV": 67, "0.75 eV": 51, "1 eV": 32, "1.25 eV": 22, "1.5 eV": 21, "2 eV": 16, "3 eV": 9.0, "5 eV": 4.7}, "plasmonic_quality_−ε1/ε2_at_633_nm": 0.31, "colour_CIELAB": {"L*": 80, "a*": 0, "b*": 6, "C*": 6}, "sunlight_absorbed_by_an_opaque_piece_percent": 39, "daylight_through_a_10_nm_film_percent": 30, "width_of_hyperbolic_range_eV": 0.0, "absorption_of_a_small_sphere_in_water_um2_per_um3": {"400 to 700 nm": 23, "700 to 1350 nm": 5.9}, "mean_interband_ε2_from_800_to_2500_nm": 37}, "structure": {"cell": {"a": 5.683, "c": 25.116}, "sites": [["Sr", "3a", 0, 0, 0], ["Sr", "6c", 0, 0, 0.1407], ["Pd", "3b", 0, 0, 0.5], ["Pd", "18h", 0.1653, 0.8347, 0.4087], ["Al", "6c", 0, 0, 0.3323]], "relaxed_in": "r²SCAN", "starting_structure": "a guess, made by putting other elements into another crystal's structure, and relaxing or resizing it with learned potentials"}, "ground_state": {"method": "r²SCAN", "program": "dft", "energy_above_hull_meV_per_atom": 0, "magnetic_order": "none"}, "notes_on_the_results": {"notes": ["The free electrons' plasma energy is 3.53 eV (3.0 across c and 4.5 along c). The plasmon is given for light polarised along c, where the crystal conducts best. With the transitions between bands, the lowest plasmon lies at 7.69 eV, where that polarisation's ε₁ rises through zero and ε₂, with the free electrons' part, is 1.6. By axis, the lowest plasmons are: none under 8 eV (a zero at 0.44 eV is too damped) across c and 7.69 eV along c.", "For light polarised along c, the ε₂ of the transitions between bands is already over 1 at 0.3 eV, the lowest energy that is looked at, so no onset is given. A clear window, in which it stays under 1 just above the plasmon, is looked for only where the plasmon lies under 5 eV.", "At 633 nm, by axis, ε is −2.5 + 19i across c and −11 + 12i along c. Depending on the polarisation, it reflects 56% across c and 68% along c, a contrast of 12 points.", "The absorption of a small sphere of it in water has no strong, clear peak between 0.5 and 5 eV, but rises to 80 μm² per μm³ by 5 eV. The sphere's plasmon needs ε₁ near −3.5 and a small ε₂.", "From 6.43 eV to 6.75 eV, ε₁ is negative for one polarisation and positive for another, and that is the widest of several such stretches. But to count as hyperbolic it has to be larger in size than ε₂ in both, and no such range is 0.05 eV wide. Within that stretch it comes nearest at 6.60 eV, where ε is 0.25 + 3.2i across c and −1.2 + 3.0i along c."]}, "run_times": {"this_property": ["r²SCAN single point with independent-particle optics (12 atoms, 256 k-points, 200 bands, k·p interpolation between the k-points): 2.7 min on 4 vCPUs (AMD EPYC)."]}}